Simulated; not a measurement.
{"formula": "InSe3", "space_group": "P1", "property": "point defect", "of": {"defect": "O on Se's site", "site": ["Se", "1a", 0.5559, 0.9015, 0.8641]}, "method": {"name": "r²SCAN+rVV10 supercell at one k-point, searched from several starting structures in PBEsol, corrected for its size, and set against HSE06's band edges", "program": "VASP 6.6.1, with our DFT code for the band edges and the permittivity, and pydefect 0.10.1 for the correction", "known_error": "This sort of defect wasn't checked systematically, but donors' levels deeper than 0.1 eV were 0.4 eV from measured ones on average, and anion vacancies' 0.6 eV, and localised holes were up to 0.8 eV too deep; formation energies were 0.5 eV off for Schottky and Frenkel pairs, nearly all in halides, and a like calculation of neutral oxygen vacancies was 0.8 eV off."}, "caution": "Some of these results are doubtful; see the notes after them.", "structure": {"cell": {"a": 4.102, "b": 7.622, "c": 8.078, "alpha": 67.22, "beta": 84, "gamma": 81}, "sites": [["In", "1a", 0, 0, 0], ["In", "1a", 0.4339, 0.4613, 0.7293], ["Se", "1a", 0.2597, 0.8247, 0.5396], ["Se", "1a", 0.4144, 0.5359, 0.2465], ["Se", "1a", 0.4706, 0.2672, 0.5252], ["Se", "1a", 0.5559, 0.9015, 0.8641], ["Se", "1a", 0.9059, 0.3609, 0.9621], ["Se", "1a", 0.9793, 0.7258, 0.347]], "relaxed_in": "r²SCAN+rVV10", "starting_structure": "a calculated one from the Alexandria database"}, "values": {"host_band_gap_eV": 1.4, "stable_charges": [1, 0, -2], "further_charges_may_be_stable": true, "transition_levels": [{"charges": "+1/0", "above_valence_band_eV": 0.15, "below_conduction_band_eV": 1.26}, {"charges": "0/-2", "above_valence_band_eV": 0.9, "below_conduction_band_eV": 0.5}], "formation_energy_with_fermi_level_at_valence_band_top_eV": {"+1": 0.88, "0": 1.03, "-2": 2.83}, "formation_energy_with_fermi_level_in_mid_gap_eV": 1.03, "growth_for_these_energies": {"favours_the_defect": "most", "chemical_potentials_from_elements_at_0_K_eV": {"O": -2.06, "Se": 0.0}, "in_equilibrium_with": ["the phases into which the crystal would decompose, in its place", "solid In₂Se₃ (structure by analogy)", "solid In₂O₃ from the Materials Project"]}, "unpaired_electrons": {"+1": 1, "0": 0, "-2": 0}}, "ground_state": {"method": "r²SCAN+rVV10", "program": "our DFT code", "energy_above_hull_meV_per_atom": 85, "magnetic_order": "none"}, "notes_on_the_results": {"notes": ["Charges from +2 to −2 were calculated, in a supercell of 48 atoms whose images lie 10.9 Å apart. There, at one mean-value k-point, away from Γ, VASP relaxed 21 defect structures with PBEsol, and then, with r²SCAN+rVV10, the best at each charge that the defect held. A relaxation stops, often at its first step in the second functional, once it is predicted to gain under 4 meV more in the first or 8 meV in the second, and that gain is counted. One that runs out of steps may have up to 50 meV left. The size correction (after Kumagai and Oba) uses a static permittivity of 8.7 to 19.7 by axis. Of three sites it is on the one that is lowest at a charge of 0, by 0.06 and 0.90 eV in PBEsol. Its other charges were started only there, and on another site its levels may differ. Of the six sites that Se has, only three were calculated.", "Aligned by the mean electrostatic potential, HSE06's valence-band top lies 0.29 eV below r²SCAN+rVV10's, and its conduction-band bottom 0.21 eV above r²SCAN+rVV10's, whose gap is 0.90 eV with the supercell's settings. Unless it is said below, a deep level stays put while those edges move, so its depth changes by that edge's shift.", "At the level (+1/0) the hole is localised on a pair of Se that were 4.05 Å apart. Its energy is taken from the orbital that it empties, in the distorted cell with that orbital filled, since r²SCAN would spread it out, and moves with the valence-band top from r²SCAN to HSE06. In our tests holes that spread this far over their neighbours came out 0.2 to 0.3 eV too deep in a cell of the usual size. The level (0/−2) is where those two charges cross, but the charge −1 may be stable between them, since its hole might trap itself in so polar a crystal, and no distortion that would trap it was calculated. The charge of 0 may not be stable at all, since the state at a charge of −1 may lie lower.", "At a charge of 0, it has 3 In at 2.06 to 2.41 Å and 1 Se at 3.08 Å, where Se had 2 In at 2.56 Å and 1 Se at 3.06 Å, and lies 1.5 Å off the site. At a charge of −2, it has 3 In at 2.02 to 2.28 Å and 1 Se at 3.15 Å, where Se had 2 In at 2.56 Å and 1 Se at 3.06 Å, and lies 1.6 Å off the site, and one Se atom has moved 1.3 Å towards the defect's site. At a charge of +1 the defect has the localised hole. It is shared by two Se, which close from 4.05 to 3.62 Å and hold 33% and 22% of its orbital.", "These energies put the crystal 85 meV per atom above its competing phases of other formulas, so it is taken as level with them, which narrows the chemical potentials' range or fixes them.", "These further numbers aren't settled. A state at a charge of −1 isn't counted, since a carrier might trap itself more deeply. If it is counted, then by r²SCAN+rVV10's own states, at +2, +1, 0, −1 and −2, without the trapped one, the metastable (−1/−2) lies 0.27 eV above the valence-band top. A carrier in a wide orbital is counted from its band edge there, and moves with it from r²SCAN to HSE06. The energy of so spread an electron depends on the cell. At its one k-point, the perfect crystal's lowest empty level lies 0.36 eV above the conduction-band bottom. The distortion that traps the hole costs 0.24 eV, so that its light would peak at 1.01 eV.", "O₂ is taken as no richer than at 1000 K and 1 bar, and all else is at 0 K. No growth is in equilibrium with so unstable a crystal. Its own atoms' chemical potentials are on average 0.08 eV higher than those that are used, and one element's may be many times that, which would shift the formation energies, but not the levels.", "At a charge of +1 the hole is no deeper than so loose a carrier can come out too deep, so it may not be localised at all. An electron that might trap itself beside it wasn't sought. Only the nearest neighbours are listed, so longer bonds may be left out.", "The remaining notes are on the crystal's structure and ground state.", "Another structure of this formula, one from Alexandria in space group P1 too but with its atoms arranged differently, lies 22 meV per atom below the crystal.", "At its size, the gap in r²SCAN+rVV10 is typically 20 to 40% too narrow, by our tests, and can be under half the real one."]}, "run_times": {"this_property": ["Our DFT code, r²SCAN single point (8 atoms, 48 k-points): 16 s on 4 vCPUs (AMD EPYC).", "Our DFT code, r²SCAN single point (8 atoms, 180 k-points): 14 s on 16 vCPUs (AMD EPYC).", "Our DFT code, r²SCAN single point with band energies (8 atoms, 96 k-points, bands at 298 k-points): 22 s on 16 vCPUs (AMD EPYC).", "Our DFT code, r²SCAN single point with band energies (8 atoms, 96 k-points, bands at 22 k-points): 32 s on 4 vCPUs (AMD EPYC).", "Our DFT code, HSE06 single point with band energies (8 atoms, 72 k-points, bands at 5 k-points): 6.3 min on 16 vCPUs (Intel Xeon).", "Our DFT code, r²SCAN single point with band energies (8 atoms, 96 k-points, bands at 4 k-points): 28 s on 4 vCPUs (Intel Xeon).", "Our DFT code, r²SCAN DFPT Γ-point phonons, permittivity and Born charges with their ground state (8 atoms, 96 k-points, further k-points of its own for the field's response): 4.1 min on 16 vCPUs (Intel Xeon).", "pydefect, finite-size charge corrections, 29 runs: 2 to 4 s each on 4 vCPUs (Intel Xeon), summing to 63 s.", "Its runs, timed or not, include those on the perfect crystal, and any on an element, but not those behind its hull of competing phases."]}}